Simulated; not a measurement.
{"formula": "YPd2GeSi", "space_group": "I4mm", "property": "orbital make-up of the electronic states", "method": {"name": "r²SCAN, with Löwdin's projections of the states", "program": "our DFT code", "known_error": "In our tests on 61 crystals, our DFT code and VASP agreed within 0.05 eV on a centre and 1 point on a share nine times in ten, but another choice of orbitals often changes a share by 10 to 60% of itself, and typically moves a centre by 0.1 eV, or by 0.3 for an early metal's d and 0.7 for a metal's p."}, "notes": ["Our DFT code projects the states on free atoms' orbitals, made orthogonal by Löwdin's method, and our own script averages over energy, so counts and shares are approximate.", "A shell's centre is the mean energy of the middle 80% of its filled states, over all its element's atoms, and its marks are the means around their 10% and 90% points. Its count includes its share of the bonds, so a formally empty shell has one too.", "Energies are from the Fermi level, and states are counted down to −12 eV, or −17 for Y 4d, Ge 4s, Ge 4p and Si 3p. A shell may have gaps between its marks, so its centre is a mean and needn't be a level. Weight in a distant band can pull a mark far out, and the centre too.", "Densities of states are of both spins, and are converged to about 5%, except beside narrow peaks and in dips. Those at the Fermi level are averaged over about 0.1 eV, so beside a steep edge they take in its tail.", "The rest of the states lies in shells that aren't named, such as most elements' outer s, or in no orbital, as between the atoms. Most metals' empty p shells aren't projected on, so their neighbours' counts and shares take in part of that weight.", "The d shell of Y is wide enough to take in part of the neighbours' states, so its weight in the filled states and at the Fermi level can be too high."], "values": {"filled_shells": {"Y 4d": {"electrons_per_atom": 2.0, "centre_eV": -2.55, "lower_mark_eV": -7.8, "upper_mark_eV": -0.3}, "Pd 4d": {"electrons_per_atom": 9.3, "centre_eV": -3.78, "lower_mark_eV": -5.5, "upper_mark_eV": -1.8}, "Ge 4s": {"electrons_per_atom": 1.3, "centre_eV": -9.38, "lower_mark_eV": -10.8, "upper_mark_eV": -3.8}, "Ge 4p": {"electrons_per_atom": 3.0, "centre_eV": -3.5, "lower_mark_eV": -6.5, "upper_mark_eV": -0.6}, "Si 3p": {"electrons_per_atom": 2.9, "centre_eV": -3.75, "lower_mark_eV": -6.7, "upper_mark_eV": -0.7}}, "states_at_the_fermi_level_per_eV_per_atom": 0.44, "mean_states_per_eV_per_atom_in_ranges_from_the_fermi_level": {"−1.5 to 0 eV": 0.53, "−0.3 to 0 eV": 0.56, "0 to 0.3 eV": 0.38, "0 to 1.5 eV": 0.31}, "shares_at_the_fermi_level_percent": {"Pd 4d": 29, "Y 4d": 29, "Ge 4p": 16, "Si 3p": 14, "Ge 4s": 2, "the rest": 10}, "states_at_the_fermi_level_per_eV_per_atom_of_its_element": {"Y 4d": 0.64, "Pd 4d": 0.33, "Ge 4s": 0.043, "Ge 4p": 0.35, "Si 3p": 0.32}}, "structure": {"cell": {"a": 4.177, "c": 10.056}, "sites": [["Y", "2a", 0, 0, 0], ["Pd", "4b", 0, 0.5, 0.2444], ["Ge", "2a", 0, 0, 0.3863], ["Si", "2a", 0, 0, 0.6222]], "relaxed_in": "r²SCAN", "starting_structure": "a calculated one from the Open Quantum Materials Database"}, "ground_state": {"method": "r²SCAN", "program": "our DFT code", "energy_above_hull_meV_per_atom": 0, "magnetic_order": "none"}, "notes_on_the_results": {"notes": ["Within 1.5 eV of the Fermi level the density of states, per eV and atom and averaged over about 0.1 eV, is highest (0.68) at −0.50 eV. It stays above half of that from −1.98 to +0.58 eV, which reaches beyond those 1.5 eV. Within 1.5 eV of the Fermi level it is lowest (0.19) at the upper end of that range."]}, "run_times": {"this_property": ["Our DFT code, r²SCAN single point with density of states (5 atoms, 9×9×9 k-mesh, 17×17×17 k-mesh for the density of states): 47 s on 4 vCPUs (AMD EPYC)."]}}